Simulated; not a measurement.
{"formula": "W2Mo", "space_group": "C2/m", "property": "Bader charges", "method": {"name": "r²SCAN, with Bader's analysis of the density", "program": "our DFT code", "known_error": "In our tests on over 100 crystals, our DFT code's and VASP's mean charges of an element differed by 0.01 e in the median, and by about 0.3 e at most, in perchlorates, where our DFT code's match a calculation with all the electrons."}, "notes": ["A Bader charge is not an oxidation state: in a salt it's usually smaller, and in an alloy it also counts how the atoms share the space.", "Our own script averages the atoms' charges, and gives any maximum of the density on a bond between two like atoms of a non-metal or metalloid to those atoms.", "Electrons between the atoms, as in an electride, count as an atom's unless the density has a maximum there.", "The values leave out spin–orbit coupling."], "structure": {"cell": {"a": 10.003, "b": 3.163, "c": 6.327, "beta": 108.41}, "sites": [["W", "4i", 0.0005, 0, 0.2494], ["W", "4i", 0.3335, 0, 0.4164], ["Mo", "4i", 0.333, 0, 0.9167]], "relaxed_in": "r²SCAN", "starting_structure": "a calculated one from the Alexandria database"}, "values": {"mean_charges_e": {"W": -0.05, "Mo": 0.1}, "mean_basin_volumes_Å3": {"W": 16.2, "Mo": 15.0}}, "ground_state": {"method": "r²SCAN", "program": "our DFT code", "energy_above_hull_meV_per_atom": 10, "magnetic_order": "none"}, "run_times": {"this_property": ["Our DFT code, r²SCAN single point with Bader charges (6 atoms, 972 k-points): 1.7 min on 4 vCPUs (Intel Xeon)."]}}